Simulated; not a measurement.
{"formula": "LiTi2O4", "space_group": "P2/m", "property": "plasma frequency and Fermi velocity", "method": {"name": "r²SCAN+U (U = 1.4 eV on Ti)", "program": "The DFT code and BoltzTraP2 26.3.1", "known_error": "In our tests on 28 metals, its plasma frequencies missed the measured ones by 13% in the median and were mostly too high, most of all in the magnets Fe and FeSn, at 1.7 and 2.6 times the measured."}, "notes": ["BoltzTraP2 interpolated the bands from 1411 irreducible k-points. The sums over the Fermi surface are at 300 K, without spin–orbit coupling. The plasma frequency is Drude's, unscreened. All electrons are taken to have one mean free path λ, which isn't calculated. Correlations that make electrons heavier are left out.", "These figures depend on the U, and this method can leave a real Mott insulator metallic.", "These are the figures of the magnetic order that is given, and can change much with that order.", "The remaining notes are on the crystal's structure and ground state.", "The crystal's structure is within 0.1 Å of space group C2/m.", "r²SCAN+U can choose the wrong magnetic order, or give one to a crystal that really has none.", "A U can give moments to a compound with one d electron that really has none, as it does the metal SrVO₃, and VO₂, whose ions really pair.", "With a U, an order of the d orbitals can distort a crystal far more than it really does."], "caution": "Some of these results are doubtful; see the notes after them.", "structure": {"cell": {"a": 5.99, "b": 5.915, "c": 8.477, "beta": 90.53}, "sites": [["Li", "2m", 0.2448, 0, 0.3725], ["Li", "2n", 0.2529, 0.5, 0.1234], ["Ti", "1a", 0, 0, 0], ["Ti", "1d", 0.5, 0, 0], ["Ti", "1f", 0, 0.5, 0.5], ["Ti", "1h", 0.5, 0.5, 0.5], ["Ti", "4o", 0.2533, 0.2521, 0.7505], ["O", "2m", 0.0269, 0, 0.7656], ["O", "2m", 0.4809, 0, 0.767], ["O", "2n", 0.0235, 0.5, 0.7335], ["O", "2n", 0.4762, 0.5, 0.7391], ["O", "4o", 0.2452, 0.2748, 0.5146], ["O", "4o", 0.2582, 0.2298, 0.9821]], "relaxed_in": "r²SCAN+U (U = 1.4 eV on Ti)", "starting_structure": "a measured one from the Crystallography Open Database"}, "values": {"plasma_frequency_eV": 0.72, "rms_fermi_velocity_1e5_m_per_s": 1.9, "resistivity_times_mean_free_path_1e-16_ohm_m2": 192, "lowest_plasma_frequency_eV": 0.47, "highest_plasma_frequency_eV": 0.95, "resistivity_times_mean_free_path_along_best_axis_1e-16_ohm_m2": 118, "resistivity_times_mean_free_path_along_worst_axis_1e-16_ohm_m2": 386, "spin_polarisation_of_current_percent": 23}, "ground_state": {"method": "r²SCAN+U", "program": "dft", "energy_above_hull_meV_per_atom": 2, "magnetic_order": "ferrimagnetic", "kind_of_order_is_decided_in_this_method": false}, "notes_on_the_results": {"notes": ["The plasma frequency is 0.95 eV along b, 0.65 at 6° from [101] and 0.47 at 14° from [10−1], with a root mean square of 0.72.", "The resistivity times λ is 118 × 10⁻¹⁶ Ω m² along b, 221 at 9° from [101] and 386 at 10° from [10−1], with a harmonic mean of 192.", "The mean plasma frequency is 0.56 eV for the majority spin and 0.44 eV for the minority spin, which add in squares. In these sums the two spins have 0.04 and 0.02 states per eV and atom, with root-mean-square velocities of 1.83 and 2.03 × 10⁵ m/s. With one relaxation time, the current's spin polarisation is 23%, in favour of the majority spin.", "In this method it has few carriers, whose number rests on a slight overlap of the bands, so these figures are only rough.", "The remaining notes are on the crystal's structure and ground state.", "The crystal's relaxation began in space group Fd-3m with 14 atoms in the primitive cell, and didn't keep that symmetry.", "One compound that might be among its lowest competing phases, Li₅Ti₁₂O₂₄ (from the Materials Project, space group P3m1, with 123 atoms in its primitive cell), went uncalculated, so the energy above the hull may be too low.", "The magnetic order is undecided, since the runs disagree on how the lowest states rank.", "Against the structure on which the magnetic orders were first compared, the lowest one's relaxation strains the crystal by up to 2.0% and shifts atoms by up to 0.08 Å.", "The crystal comes out as a metal with its U, which suits insulators: a U favours moments, and an order of charges or orbitals that would open a gap can be missed."]}, "run_times": {"this_property": ["r²SCAN+U single point with band energies, 8 runs (28 atoms, 392 k-points, spin-polarised): from 63 s (bands at 74 k-points) to 2.7 min (bands at 705 k-points) on 16 vCPUs (AMD EPYC), summing to 14 min.", "BoltzTraP2, band interpolation and Boltzmann transport, 4 runs (28 atoms, 11 bands): from 5 s (74 irreducible k-points) to 15 s (1,411 irreducible k-points) on 4 vCPUs (AMD EPYC), summing to 32 s.", "Together these used 3.8 vCPU-hours."]}}